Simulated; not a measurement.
{"formula": "La4CoCu2", "space_group": "C2/m", "property": "magnetic ground state among collinear orders", "method": {"name": "r²SCAN", "program": "dft", "known_error": "On metals of V to Ni other than oxides and halides in our tests, it told rightly whether a magnet has a net moment or is an antiferromagnet in 82 of 96, made strong magnets' net moments 14% too large on average, and gave moments to 13 of 22 that have no magnetic order. Its competing phases and elements may have used any of our builds. Put on one zero, their energies agreed within 0.13 meV per atom in nine of ten, but about one magnetic run in fifty ended in another state."}, "notes": ["The moments are spins alone, and a site's is that within a sphere whose radius is about 0.4 of its atom's shortest bond.", "A label such as La1 counts that element's sites, in the structure's order.", "The polarisation is averaged over about 0.1 eV.", "Moments that are too large can reverse the polarisation's sign, as they do in iron.", "r²SCAN puts the magnetic metals Cr, Fe and Co too low in energy beside many of their compounds, so one that has been made can seem unstable, most of all where that element is among its competing phases.", "In our tests r²SCAN made most magnetic metals' net moments too large, a few by over half. A weak moment can be several times too large, and even a large one may not be real."], "caution": "Some of these results are doubtful; see the notes after them.", "structure": {"cell": {"a": 14.185, "b": 4.399, "c": 6.255, "beta": 101.58}, "sites": [["La", "4i", 0.1494, 0, 0.8114], ["La", "4i", 0.4175, 0, 0.73], ["Co", "2a", 0, 0, 0], ["Cu", "4i", 0.237, 0, 0.388]], "relaxed_in": "r²SCAN", "starting_structure": "a calculated one from the Alexandria database"}, "values": {"magnetic_order": "ferromagnetic", "kind_of_order_is_decided_in_this_method": false, "net_moment_μB_per_formula_unit": 0.23, "magnetisation_T": 0.014, "site_moments_μB": {"La1": -0.03, "La2": 0.04, "Co": 0.16}, "spin_polarisation_at_fermi_level_percent": 22, "list_of_orders": [{"order": "parallel spins", "energy_meV_per_magnetic_atom": 0}, {"order": "no moments", "energy_meV_per_magnetic_atom": 34}]}, "ground_state": {"method": "r²SCAN", "program": "dft", "energy_above_hull_meV_per_atom": 86}, "notes_on_the_results": {"notes": ["A rougher run with slight opposed spins ended close enough in energy to parallel spins that those may not be the lowest, so the kind of order isn't decided.", "By their coarse meshes of k-points, the list's energies can be several meV off.", "This is the lowest state found from eight collinear starts. The list's distances and energies, per Co, are from rougher runs with fewer k-points, on the structure relaxed from parallel spins. With the two compared states relaxed and with the full k-points, the best other state lies 24 meV per Co higher. One rougher run, whose opposed spins are slight within the atomic spheres, ended 9.5 meV per Co above parallel spins, and isn't counted among the other states. So parallel spins may lead by less or not at all."]}}